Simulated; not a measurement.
{"formula": "AgMg2InSe4", "space_group": "Cm", "property": "point defect", "of": {"defect": "Se vacancy", "site": ["Se", "2a", 0.413, 0, 0.7843]}, "method": {"name": "HSE06 supercell at one k-point, with the atoms held where r²SCAN+rVV10 left them after a search in PBEsol, and corrected for its size", "program": "VASP 6.6.1, with our DFT code for the band gap and the permittivities, and pydefect 0.10.1 for the correction", "known_error": "Seven anion vacancies' levels were 0.5 eV from measured ones on average."}, "notes": ["Only the nearest neighbours are listed, so longer bonds may be left out.", "The remaining notes are on the crystal's structure and ground state.", "r²SCAN+rVV10 puts Cu's and Ag's filled d levels too high, so such a compound's gap is typically 0.6 to 1.1 eV too narrow, and can close."], "caution": "Some of these results are doubtful; see the notes after them.", "structure": {"cell": {"a": 15.444, "b": 4.238, "c": 7.34, "beta": 117.11}, "sites": [["Ag", "2a", 0, 0, 0], ["Mg", "2a", 0.2277, 0, 0.5757], ["Mg", "2a", 0.7388, 0, 0.0929], ["In", "2a", 0.4761, 0, 0.52], ["Se", "2a", 0.1876, 0, 0.2022], ["Se", "2a", 0.413, 0, 0.7843], ["Se", "2a", 0.6687, 0, 0.6945], ["Se", "2a", 0.9296, 0, 0.2799]], "relaxed_in": "r²SCAN+rVV10", "starting_structure": "a calculated one, made by putting other elements into a structure from the Materials Project or the Crystallography Open Database and relaxing it with the learned potential PET-OMat"}, "values": {"host_band_gap_eV": 1.16, "stable_charges": null, "transition_levels": [{"charges": "+2/0", "above_valence_band_eV": null, "below_conduction_band_eV": null}]}, "ground_state": {"method": "r²SCAN+rVV10", "program": "our DFT code", "energy_above_hull_meV_per_atom": 36, "magnetic_order": "none"}, "notes_on_the_results": {"notes": ["Charges from +2 to 0 were calculated, in a supercell of 48 atoms whose images lie 10.1 Å apart. There, at one mean-value k-point, away from Γ, VASP relaxed nine defect structures with PBEsol, and then, with r²SCAN+rVV10, the best at each charge that the defect held. A relaxation stops, often at its first step in the second functional, once it is predicted to gain under 4 meV more in the first or 8 meV in the second, and that gain is counted. One that runs out of steps may have up to 50 meV left. The size correction (after Kumagai and Oba) uses a static permittivity of 8.3 to 9.8 by axis. Of three sites it is on the one that is lowest at a charge of +2, by 0.22 and 0.79 eV in PBEsol. Its other charges were started only there, and on another site its levels may differ. Of the four sites that Se has, only three were calculated.", "VASP then ran HSE06 on two of the defect's structures and on the perfect cell, with the atoms held. Those are the states that were stable in r²SCAN or might become so, and the hybrid hasn't tested any other charge. The valence-band top is the perfect cell's highest level, moved by r²SCAN's step from its k-point to the true top, and the gap of 1.2 eV is HSE06's by our DFT code.", "As the Fermi level rises through the gap, the defect's charge seems to go from +2 to 0. (+2/0) isn't settled: at a charge of +1, not every starting structure settled in the search for a distortion that traps its electron. Whatever that state's energy, the charges +2 and 0 cross 0.16 eV above the valence-band top and 1.00 eV below the conduction-band bottom. The charge of 0 may not be stable at all, since the state at a charge of +1 may lie lower. No negative state was found to be stable in the gap.", "Counting from the valence-band top, the study from r²SCAN+rVV10's energies, in the same gap, has no level in the gap.", "At a charge of +2, one Mg atom nearby moves 1.2 Å away from the site, and then has 4 Se at 2.48 to 2.75 Å. At a charge of 0, one Mg atom nearby moves 1.2 Å away from the site, and then has 4 Se at 2.48 to 2.76 Å.", "No run was made at a negative charge, since the search stops where PBEsol shows no level of the defect's own for more electrons, so such a state isn't ruled out. Not every starting structure settled in the search for a distortion that traps an electron at a charge of +2, so a lower state at a charge of +1 may have been missed."]}, "run_times": {"this_property": ["Our DFT code, r²SCAN single point, 2 runs (8 atoms): 10 s (48 k-points) and 22 s (200 k-points) on 4 vCPUs (AMD EPYC).", "Our DFT code, r²SCAN single point with band energies (8 atoms, 120 k-points, bands at 146 k-points): 12 s on 16 vCPUs (AMD EPYC).", "Our DFT code, r²SCAN single point with band energies (8 atoms, 120 k-points, bands at 21 k-points): 20 s on 4 vCPUs (AMD EPYC).", "Our DFT code, HSE06 single point with band energies (8 atoms, 80 k-points, bands at 1 k-point): 86 s on 16 vCPUs (AMD EPYC).", "Our DFT code, r²SCAN single point with band energies (8 atoms, 108 k-points, bands at 4 k-points): 17 s on 4 vCPUs (AMD EPYC).", "Our DFT code, r²SCAN DFPT Γ-point phonons, permittivity and Born charges with their ground state (8 atoms, 200 k-points, further k-points of its own for the field's response): 2.0 min on 16 vCPUs (AMD EPYC).", "pydefect, finite-size charge corrections, 12 runs: 2 to 3 s each on 4 vCPUs (AMD EPYC), summing to 29 s.", "Its runs, timed or not, include those on the perfect crystal, and the semilocal search for the defect's structures."]}}